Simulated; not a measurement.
{"formula": "BaNiPuO6", "space_group": "C2/c", "property": "electric field gradients and quadrupole couplings", "method": {"name": "r²SCAN+U (U = 2.4 eV on Ni and 1 eV on Pu)", "program": "our DFT code", "known_error": "In our tests on 74 crystals, none a known magnet or with a U, 83 quadrupole couplings lay typically 10% from the measured ones, but small ones can be far off, and in four salts with nearly degenerate d orbitals Fe's Mössbauer splittings were mostly 1.6 to 3 times too large."}, "notes": ["The gradients are for atoms at rest. Vzz is the tensor's principal value of largest size. A coupling is the size of eQVzz/h, for the isotope's tabulated quadrupole moment Q (Stone, IAEA, INDC(NDS)-0833, 2021). A site's number counts its element's sites in the structure's order.", "Spin–orbit coupling is left out, which can move the gradients at and beside Pu. In our tests it moved some heavy elements' by next to nothing, and Bi's in Bi₂Se₃ by over half.", "The gradient at Ni is less sure than the known error says. In our repeats of gradients over 0.3 × 10²¹ V/m² that passed our other checks, our DFT code's and VASP's sizes differed by over a quarter at 17 of 48 sites of Ni and 12 of 44 of Ir, against 4% of all others.", "The gradients are those of the magnetic state, whose order, uneven filling of the orbitals or slight distortion can give a site a gradient or an asymmetry that the structure's symmetry forbids. Where it makes a site's atoms differ, the largest is given. An NQR line leaves out the hyperfine field of that order, which would split it.", "The remaining notes are on the crystal's structure and ground state.", "In our tests on oxides, the gap in r²SCAN with a U missed measured ones by 0.5 eV on average, and was about as often too wide as too narrow.", "r²SCAN+U can choose the wrong magnetic order, or give one to a crystal that really has none."], "caution": "Some of these results are doubtful; see the notes after them.", "values": {"sites": {"Ba": {"Vzz_1e21_V_per_m2": -15.9, "asymmetry": 0.31, "isotope": "137Ba", "quadrupole_coupling_size_MHz": 90.7, "highest_NQR_line_MHz": 46.1}, "Ni": {"Vzz_1e21_V_per_m2": -3.04, "asymmetry": 0.17, "isotope": "61Ni", "quadrupole_coupling_size_MHz": 11.9, "highest_NQR_line_MHz": 5.97}, "Pu": {"Vzz_1e21_V_per_m2": null}, "O1": {"Vzz_1e21_V_per_m2": 7.45, "asymmetry": 0.9, "Vzz_axis": "at 24° to its shortest bond (to Ni)", "isotope": "17O", "quadrupole_coupling_size_MHz": 4.61, "highest_NQR_line_MHz": 1.24}, "O2": {"Vzz_1e21_V_per_m2": 4.43, "asymmetry": 0.95, "Vzz_axis": "at 20° to its shortest bond (to Pu)", "isotope": "17O", "quadrupole_coupling_size_MHz": 2.74, "highest_NQR_line_MHz": 0.731}, "O3": {"Vzz_1e21_V_per_m2": -6.98, "asymmetry": 0.96, "Vzz_axis": "at 88° to its shortest bond (to Ni)", "isotope": "17O", "quadrupole_coupling_size_MHz": 4.32, "highest_NQR_line_MHz": 1.15}}}, "structure": {"cell": {"a": 5.34, "b": 8.838, "c": 11.793, "beta": 91.97}, "sites": [["Ba", "4a", 0, 0, 0], ["Ni", "4e", 0, 0.3204, 0.25], ["Pu", "4e", 0, 0.6556, 0.25], ["O", "8f", 0.1232, 0.4805, 0.3445], ["O", "8f", 0.1704, 0.1997, 0.8495], ["O", "8f", 0.1747, 0.1753, 0.339]], "relaxed_in": "r²SCAN+U (U = 2.4 eV on Ni and 1 eV on Pu)", "starting_structure": "a calculated one from the Alexandria database"}, "ground_state": {"method": "r²SCAN+U", "program": "our DFT code", "energy_above_hull_meV_per_atom": 136, "magnetic_order": "antiferromagnetic"}, "notes_on_the_results": {"notes": ["In 10²¹ V/m², Vzz comes out as −31.9 (asymmetry 0.61) at Pu. That isn't given as a value, since the f shell may be partly filled, and this calculation can't be relied on for which of its orbitals are filled.", "By Löwdin's projections, O1's p orbital along the axis of Vzz holds 1.47 electrons, and the two across it 1.62 each on average; O2's p orbital along the axis of Vzz holds 1.48 electrons, and the two across it 1.61 each on average; O3's p orbital along the axis of Vzz holds 1.70 electrons, and the two across it 1.54 each on average. These counts move charge from anions to cations, so they compare only between sites with like neighbours, and to about 0.03 electron. In our tests an imbalance of under 0.2 electron followed the gradient poorly.", "Where the asymmetry is near 1, Vzz's sign and axis say little.", "The remaining notes are on the crystal's structure and ground state.", "The crystal's relaxation began in space group P-31c with 18 atoms in the primitive cell, and didn't keep that symmetry.", "The ground state's moments on plutonium are the spins alone, without the orbital moments that spin–orbit coupling brings. The real moments on plutonium, and their order, may be quite different, or they may vanish.", "Against the structure on which the magnetic orders were first compared, the lowest one's relaxation strains the crystal by up to 3.3% and shifts atoms by up to 0.17 Å.", "The electrons with a U may settle in several states, and this is the lowest that a search found in this cell."]}, "run_times": {"this_property": ["Our DFT code, r²SCAN+U single point with electric field gradients (36 atoms, 96 k-points, spin-polarised): 2.7 min on 16 vCPUs (Intel Xeon).", "Our DFT code, r²SCAN+U single point (36 atoms, 96 k-points, spin-polarised): 3.0 min on 16 vCPUs (Intel Xeon).", "Together these used 91 vCPU-minutes."]}}